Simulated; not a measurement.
{"formula": "Lu2O3", "space_group": "R-3c", "property": "large polarons", "method": {"name": "r²SCAN, by Fröhlich's model and Feynman's solution of it, from the band masses, the Born charges and the vibrations at Γ", "program": "dft", "known_error": "In our tests on six simple semiconductors and halides, the electrons' coupling lay within 20% of the value that follows from measurements in five (listed by Devreese, arXiv:cond-mat/0004497) and was half of it in CuCl (whose measured phonon we took from memory), and holes, edges of d or f bands and compounds of Pb, Bi or Po weren't tested."}, "notes": ["r²SCAN puts lutetium's filled 4f level too high, which may make the holes too heavy. In our tests on 66 wide-gap oxides of Lu, their conductivity mass in r²SCAN was typically 1.5 times that on HSE06's bands, and in 20 it was over twice that.", "Masses are in electron masses, at the polar phonons' energy from each band edge, and α is the Fröhlich coupling. The model leaves out short-range forces, which can trap a carrier whatever its α.", "The remaining notes are on the crystal's structure and ground state.", "The gap in r²SCAN is typically 20 to 30% too narrow, by our tests."], "caution": "Some of these results are doubtful; see the notes after them.", "structure": {"cell": {"a": 5.631, "c": 14.852}, "sites": [["Lu", "12c", 0, 0, 0.1426], ["O", "18e", 0.2946, 0, 0.25]], "relaxed_in": "r²SCAN", "starting_structure": "a calculated one from the Alexandria database"}, "values": {"electron_frohlich_coupling": 1.62, "electron_polaron_binding_meV": 119, "electron_polaron_mass_m_e": 0.56, "hole_frohlich_coupling": 4.99, "hole_polaron_binding_meV": 383, "hole_polaron_mass_m_e": 16, "mean_longitudinal_polar_phonon_meV": 71}, "ground_state": {"method": "r²SCAN", "program": "dft", "energy_above_hull_meV_per_atom": 44, "magnetic_order": "none"}, "notes_on_the_results": {"notes": ["ε∞ is 3.98 and ε₀ is 14.3, and 1/ε∞ − 1/ε₀, as a mean over directions, is 0.182. The longitudinal polar modes that screen most lie between 59 and 76 meV.", "Electrons, at Γ: the conductivity mass is 0.42, and α uses ⟨√m⟩² = 0.42. Summed over the polar modes, α is 1.62, and with a mean phonon of 71 meV the length √(ħ/2mω) is 11.3 Å. The polaron is bound by 119 meV, and its mass is 0.56.", "Holes, at Γ: the conductivity mass is 3.7, and α uses ⟨√m⟩² = 3.9. Summed over the polar modes, α is 4.99, and with a mean phonon of 71 meV the length √(ħ/2mω) is 3.7 Å. The polaron is bound by 383 meV, and its mass is 16. So heavy a carrier, with so short a length, may really be a small polaron, which this model doesn't describe.", "The remaining notes are on the crystal's structure and ground state.", "The crystal lies 44 meV per atom above another structure of this formula, a measured one (COD 1537844) in space group Ia-3."]}, "run_times": {"this_property": ["r²SCAN DFPT Γ-point phonons, permittivity and Born charges with their ground state (10 atoms, 4×4×4 k-mesh, further k-points of its own for the field's response): 31 s on 16 vCPUs (Intel Xeon).", "r²SCAN single point with band energies (10 atoms, 4×4×4 k-mesh, bands at 56 k-points): 19 s on 4 vCPUs (Intel Xeon).", "Together these used 9.5 vCPU-minutes."]}}